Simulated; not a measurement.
{"formula": "Er2MgS4", "space_group": "Fd-3m", "property": "relaxed structure and formation energy", "method": {"name": "r²SCAN", "program": "our DFT code", "known_error": "On compounds of trivalent lanthanides with 4f in the core in our tests, it missed measured volumes by 1.5% and five formation enthalpies by 0.1 eV per atom on average. Its competing phases and elements may have used any of our builds. Put on one zero, their energies agreed within 0.13 meV per atom in nine of ten, but about one magnetic run in fifty ended in another state."}, "notes": ["A learned potential took the relaxation's first steps, and DFT finished it. No distortion of lower symmetry was looked for, except any that an order of spins or orbitals brings, so the crystal may be unstable against one.", "The hull is built from a list of measured and predicted phases of these elements, in the same method. Most of those were relaxed by a learned potential and then loosely by DFT, which in a few left the potential's cell as it was.", "The relaxed crystal is itself among the listed phases, one from the Materials Project.", "Er is calculated as trivalent, with its 4f electrons held in the core, so their moment and levels are left out. Its PAW file is pslibrary's, regenerated with an added f projector that was set by agreement with VASP.", "Holding 4f in the core leaves false steps in formation energy from one lanthanide to the next. The energy above the hull mostly cancels these steps. A frozen 4f shell overstates the lanthanides' contraction. In our r²SCAN tests against measured cells, insulators' volumes were typically 2% too large with Pr or Nd and 1 to 2% too small with Dy to Tm, against 0.5% too large with Y, La or Lu.", "The gap in r²SCAN is usually too narrow, but the 4f levels that are left out, above all Pr's and Tb's, can really lie inside a wide gap, and make the real one narrower still."], "structure": {"origin_choice": 2, "cell": {"a": 11.045}, "sites": [["Er", "16c", 0, 0, 0], ["Mg", "8b", 0.375, 0.375, 0.375], ["S", "32e", 0.2449, 0.2449, 0.2449]], "relaxed_in": "r²SCAN", "before_relaxation": {"source": "a calculated one from the Materials Project", "space_group": "Fd-3m", "origin_choice": 2, "cell": {"a": 11.043}, "sites": [["Er", "16c", 0, 0, 0], ["Mg", "8b", 0.375, 0.375, 0.375], ["S", "32e", 0.2448, 0.2448, 0.2448]]}}, "values": {"formation_energy_eV_per_atom": -2.2, "energy_above_hull_meV_per_atom": 0, "band_gap_eV": 2.31, "gap_is_direct": true, "least_direct_gap_eV": 2.31, "density_g_per_cm3": 4.8, "volume_Å3_per_atom": 24.06, "magnetic_order_without_4f_moments": "none", "dimensions_of_bonding": 3, "is_polar": false, "nearest_neighbours_Å": {"Mg–S": 2.49, "Er–S": 2.71}, "neighbours": {"Er": "6 S at 2.71 Å [ErS₆ octahedron]", "Mg": "4 S at 2.49 Å [MgS₄ tetrahedron]", "S": "1 Mg at 2.49 Å and 3 Er at 2.71 Å"}, "shortest_distances_of_other_pairs_Å": {"Er–Er": 3.91}, "lowest_mixture_of_other_formulas": [{"formula": "Er2S3", "space_group": "Ia-3", "share_of_atoms": 0.714, "formation_energy_eV_per_atom": -2.407, "structure_is_by_analogy": true}, {"formula": "MgS", "space_group": "Fm-3m", "share_of_atoms": 0.286, "formation_energy_eV_per_atom": -1.677, "structure_is_from": "the Materials Project"}], "energy_above_that_mixture_meV_per_atom": -2}, "measured": ["Measured on MgEr2S4 (monoclinic): band gap 2.38 eV (single crystal).", "Measured on MgEr2S4 (MnY2S4 type, Cmc21): density 5.47 g/cm³ (X-ray)."], "notes_on_the_results": {"notes": ["Through its 6 S, Er shares edges with 6 Er, and corners with 6 Mg. Through its 4 S, Mg shares corners with 12 Er.", "The formation energy is relative to hcp Er (taken without spin, though weak 5d moments would lower that metal by about 20 meV per atom in r²SCAN with 4f frozen), hcp Mg and orthorhombic S₈.", "The Er₂S₃ in the mixture lies 11 meV per atom below a measured form, which is in space group P2_1/m (COD 1526828).", "Only estimates put some other structures of this formula higher, so one may still be lower. They rest partly on stored DFT results in our DFT code's r²SCAN+rVV10, shifted by a fit to the scale of our DFT code's r²SCAN, and partly on a structure that a learned potential relaxed, and DFT didn't. The nearest are in space groups Pca2_1, Cmc2_1 and Pnma, and are estimated to lie about 15, 15 and 20 meV per atom higher.", "No moments survive from a start with parallel spins.", "The band gap is direct, at Γ."]}, "run_times": {"relaxation_and_ground_state": ["The learned potential PET-OMat, first guess at the structure, which DFT may not use (14 atoms): 11 s on 4 vCPUs (AMD EPYC).", "Our DFT code, r²SCAN single point, 2 runs (14 atoms): 11 s (3×3×3 k-mesh, spin-polarised) and 17 s (5×5×5 k-mesh) on 4 vCPUs (Intel Xeon).", "Our DFT code, r²SCAN relaxation (14 atoms, 3×3×3 k-mesh, 5 steps): 18 s on 4 vCPUs (Intel Xeon).", "Our DFT code, r²SCAN single point with band energies, 2 runs (14 atoms, 3×3×3 k-mesh): 9 s (bands at 2 k-points) and 15 s (bands at 20 k-points) on 4 vCPUs (Intel Xeon).", "Together these used 5.4 vCPU-minutes."]}}